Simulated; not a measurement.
{"material": "R-3m Pt₃Te₄(0001) on P6₃/mmc V₂AlC(0001)", "family": "joints between two conductors", "design": {"substrate": "V2AlC", "film": "Pt3Te4", "fit": 1}, "method": "One abrupt interface between two stoichiometric slabs in vacuum, at 0 K, with the film strained to the substrate. Indices are on the axes of each space group's standard setting. Each crystal was relaxed beforehand in r²SCAN+rVV10 in VASP. The learned potential PET-MAD ranked its faces and endings, and with D3 chose the arrangement, and but for magnetic metals and some other magnets set the film's thinning and inner displacements and each slab's far face, which DFT holds as they are. r²SCAN+rVV10 in our DFT code (PAW, 480 eV, dipole correction) relaxed up to 6 Å on each side of the interface, and the same atoms of each slab alone, for up to three pairs of endings. The values are those of the pair with the highest work of separation less the cost of its two cuts, which is the potential's less what the bare slabs gain in DFT.", "check_against_measurements": {"summary": "The works were compared with published values for 30 pairs. The 6 pairs of solid elements, whose values rest on estimated surface energies, were 0.27 J/m² off (root mean square), but the 24 of a metal on a carbide, nitride or boride, mostly measured as liquid drops and then raised by 28% (the median by which the solid metals' calculated surface energies exceed their liquids' measured surface tensions), were 1.3 J/m² too high on average, and their differences hardly beat predicting none (1.15 against 1.26 J/m²). The work functions of 41 faces, nearly all of elements, were 0.31 eV off, and 0.11 eV too low on average. Works between other compounds, and the distance, are unchecked. About a fifth of the library was added after this comparison: most of its magnets, ordered alloys and semimetals, every crystal of over 24 atoms, and those with Pr, Nd or a noble gas.", "properties": {"work of separation": {"bar": "missed, with an error in a change of 1.18 J/m², against a bar of 0.45 and 1.44 for predicting no change", "least_change_taken_as_resolved": "1.45 J/m²"}, "contact potential": {"bar": "missed, with an error in a change of 0.41 eV, against a bar of 0.30 and 0.82 for predicting no change", "least_change_taken_as_resolved": "0.45 eV"}}}, "warnings": ["Nothing tests how far the two crystals would react in time, or whether this interface could be grown. Other faces, endings or oxygen contents can give very different values."], "substrate": {"formula": "V2AlC", "space_group": "P6_3/mmc", "lattice_lengths_A": [2.88, 2.88, 13.097], "face": "(0001)", "cells_in_the_ending": 1, "outer_planes_before_relaxing": "V, C at 1.1 Å, V at 2.3 Å", "on_the_relaxed_bare_face": "each element's outermost atom lies at a depth of 0.0 Å for V, 1.0 Å for C and 4.4 Å for Al", "bare_work_function_eV": 4.9}, "film": {"formula": "Pt3Te4", "space_group": "R-3m", "lattice_lengths_A": [3.997, 3.997, 36.232], "face": "(0001)", "cells_in_the_ending": 1, "outer_planes_before_relaxing": "Te, Pt at 1.2 Å, Pt at 2.7 Å", "on_the_relaxed_bare_face": "each element's outermost atom lies at a depth of 0.0 Å for Te and 1.3 Å for Pt", "note": "The lattice lengths are the unstrained crystal's, and the bare levels the strained film's.", "bare_work_function_eV": 4.73}, "fit": "7 cells of Pt₃Te₄(0001) on 13 of V₂AlC(0001), with [1-540] along [7-5-20], in 93.4 Å² and 153 atoms; the film is strained by −1.8% and −1.8% in the plane and +3.0% along its normal", "values": {"work_of_separation_J_per_m2": 2.57, "shortest_distance_across_A": 2.53, "contact_potential_eV": -0.17}, "standard_errors": {}, "definitions": {"work_of_separation_J_per_m2": "The energy to part the interface into two relaxed slabs, with the film still strained.", "shortest_distance_across_A": "The shortest distance between an atom of the substrate and one of the film.", "contact_potential_eV": "The film's work function less the substrate's, on the bare faces that join."}, "search": ["the learned potential PET-MAD, with D3's dispersion, relaxed 64 placings of 4 pairs of endings, and has a work of separation of 3.02 J/m² for this one", "V₂AlC ends, before relaxing and in one cell of its face, in V, C at 1.1 Å, V at 2.3 Å", "Pt₃Te₄ ends, before relaxing and in one cell of its face, in Te, Pt at 1.2 Å, Pt at 2.7 Å"], "other_endings": ["in the same DFT with Pt₃Te₄ ending in Te, Pt at 1.4 Å, Te at 2.8 Å, which ranks 0.27 J/m² behind: contact potential −0.26 eV and work of separation 2.30 J/m², with a bare work function of 4.64 eV for Pt₃Te₄ and Te–V nearest across (its joined cell's furthest atom, of Pt, moved 0.18 Å)"], "bonding": "shortest distance across 2.53 Å (Te–V, the film's atom first); contacts within 1.17 times their covalent radii and 0.7 Å of both atoms' shortest: Te–V 17.1 per nm² at 2.53–3.27 Å", "structure": {"cell_A": [[-2.88, 9.976, 0.0], [-7.199, -7.482, 0.0], [0.0, 0.0, 38.4]], "symbols": "Al V C V Al V C V Al V C V Al V C V Al V C V Al V C V Al V C V Al V C V Al V C V Al V C V Al V C V Al V C V Al V C V Al V C V Al V C V Al V C V Al V C V Al V C V Al V C V Al V C V Al V C V Al V C V Al V C V Al V C V Al V C V Al V C V Te Pt Te Te Pt Pt Te Te Pt Te Te Pt Pt Te Te Pt Te Te Pt Pt Te Te Pt Te Te Pt Pt Te Te Pt Te Te Pt Pt Te Te Pt Te Te Pt Pt Te Te Pt Te Te Pt Pt Te", "substrate_atoms": 104, "positions_from_the_learned_potential_A": [[-5.76, -3.32, 7.67], [-4.32, -4.15, 9.87], [-5.76, -4.98, 11.0], [-5.76, -3.32, 12.13], [-4.32, -4.16, 14.28], [-5.74, -3.34, 16.39], [-5.77, -5.0, 17.52], [-4.31, -4.2, 18.62], [-7.2, -0.83, 7.67], [-5.76, -1.66, 9.87], [-7.2, -2.49, 11.0], [-7.2, -0.83, 12.13], [-5.76, -1.66, 14.28], [-7.2, -0.81, 16.39], [-7.2, -2.5, 17.46], [-5.77, -1.67, 18.58], [-8.64, 1.67, 7.67], [-7.2, 0.83, 9.87], [-8.64, 0.0, 11.0], [-8.64, 1.67, 12.13], [-7.2, 0.83, 14.28], [-8.68, 1.68, 16.45], [-8.64, 0.01, 17.55], [-7.18, 0.85, 18.6], [-4.32, -0.83, 7.67], [-2.88, -1.66, 9.87], [-4.32, -2.49, 11.0], [-4.32, -0.83, 12.13], [-2.88, -1.66, 14.28], [-4.26, -0.83, 16.45], [-4.31, -2.51, 17.56], [-2.9, -1.68, 18.75], [-5.76, 1.67, 7.67], [-4.32, 0.83, 9.87], [-5.76, 0.0, 11.0], [-5.76, 1.67, 12.13], [-4.32, 0.83, 14.28], [-5.74, 1.66, 16.42], [-5.74, -0.01, 17.51], [-4.37, 0.84, 18.69], [-7.2, 4.16, 7.67], [-5.76, 3.33, 9.87], [-7.2, 2.5, 11.0], [-7.2, 4.16, 12.13], [-5.76, 3.33, 14.28], [-7.2, 4.15, 16.42], [-7.19, 2.5, 17.54], [-5.76, 3.33, 18.69], [-2.88, 1.67, 7.67], [-1.44, 0.83, 9.87], [-2.88, 0.0, 11.0], [-2.88, 1.67, 12.13], [-1.44, 0.83, 14.28], [-2.86, 1.62, 16.46], [-2.87, -0.0, 17.69], [-1.44, 0.85, 18.79], [-4.32, 4.16, 7.67], [-2.88, 3.33, 9.87], [-4.32, 2.5, 11.0], [-4.32, 4.16, 12.13], [-2.88, 3.33, 14.28], [-4.32, 4.15, 16.42], [-4.33, 2.49, 17.55], [-2.91, 3.34, 18.63], [-5.76, 6.65, 7.67], [-4.32, 5.82, 9.87], [-5.76, 4.99, 11.0], [-5.76, 6.65, 12.13], [-4.32, 5.82, 14.28], [-5.73, 6.68, 16.45], [-5.75, 4.98, 17.53], [-4.31, 5.76, 18.68], [-7.2, -5.81, 7.67], [-8.64, 3.33, 9.87], [-7.2, -7.48, 11.0], [-7.2, -5.82, 12.13], [-8.64, 3.33, 14.28], [-7.23, -5.87, 16.45], [-0.01, -0.0, 17.69], [-8.6, 3.35, 18.7], [-1.44, 4.16, 7.67], [-7.2, -4.15, 9.87], [-1.44, 2.5, 11.0], [-1.44, 4.16, 12.13], [-7.2, -4.16, 14.28], [-1.46, 4.13, 16.4], [-1.45, 2.49, 17.59], [-7.18, -4.14, 18.58], [-2.88, 6.65, 7.67], [-8.64, -1.66, 9.87], [-2.88, 4.99, 11.0], [-2.88, 6.65, 12.13], [-8.64, -1.66, 14.28], [-2.91, 6.69, 16.44], [-2.88, 5.0, 17.51], [-8.63, -1.68, 18.57], [-1.44, -0.83, 7.67], [-2.88, 8.31, 9.87], [-4.32, 7.49, 11.0], [-1.44, -0.83, 12.13], [-2.88, 8.31, 14.28], [-1.44, -0.82, 16.5], [-4.32, 7.48, 17.67], [-2.86, 8.29, 18.75], [-2.03, 5.82, 30.73], [-1.82, 3.56, 29.28], [-7.17, -2.61, 27.86], [-2.01, 5.82, 25.08], [-1.83, 3.56, 23.78], [-3.9, 4.5, 22.34], [-2.08, 5.82, 21.01], [-6.97, -4.87, 30.73], [-9.64, 2.85, 29.28], [-7.79, 4.15, 27.86], [-6.97, -4.86, 25.08], [-9.62, 2.85, 23.8], [-1.61, 1.3, 22.33], [-6.94, -4.95, 20.97], [-5.32, -1.31, 30.73], [-5.11, -3.56, 29.28], [-3.26, -2.26, 27.86], [-5.32, -1.32, 25.08], [-5.1, -3.58, 23.78], [-7.17, -2.62, 22.32], [-5.28, -1.25, 21.02], [-7.58, 1.9, 30.73], [-7.38, -0.36, 29.28], [-5.53, 0.95, 27.86], [-7.58, 1.88, 25.09], [-7.37, -0.35, 23.77], [-9.45, 0.59, 22.34], [-7.63, 1.87, 20.93], [-5.94, 5.46, 30.73], [-5.73, 3.21, 29.28], [-3.88, 4.51, 27.86], [-5.94, 5.47, 25.1], [-5.73, 3.21, 23.81], [-7.76, 4.14, 22.34], [-5.94, 5.52, 20.91], [-1.41, -0.95, 30.73], [-4.09, 6.77, 29.28], [-9.43, 0.59, 27.86], [-1.41, -0.95, 25.05], [-4.09, 6.75, 23.81], [-3.26, -2.24, 22.35], [-1.42, -0.94, 20.94], [-3.68, 2.25, 30.73], [-3.47, -0.0, 29.28], [-1.62, 1.3, 27.86], [-3.66, 2.26, 25.09], [-3.47, 0.01, 23.81], [-5.52, 0.98, 22.34], [-3.61, 2.23, 20.91]], "relaxed_positions_A": [[-5.76, -3.32, 7.67], [-4.32, -4.15, 9.87], [-5.76, -4.98, 11.0], [-5.76, -3.32, 12.13], [-4.32, -4.16, 14.28], [-5.75, -3.33, 16.4], [-5.77, -5.0, 17.53], [-4.33, -4.18, 18.6], [-7.2, -0.83, 7.67], [-5.76, -1.66, 9.87], [-7.2, -2.49, 11.0], [-7.2, -0.83, 12.13], [-5.76, -1.66, 14.28], [-7.2, -0.82, 16.4], [-7.2, -2.49, 17.48], [-5.77, -1.68, 18.56], [-8.64, 1.67, 7.67], [-7.2, 0.83, 9.87], [-8.64, 0.0, 11.0], [-8.64, 1.67, 12.13], [-7.2, 0.83, 14.28], [-8.67, 1.68, 16.45], [-8.65, 0.01, 17.57], [-7.18, 0.83, 18.6], [-4.32, -0.83, 7.67], [-2.88, -1.66, 9.87], [-4.32, -2.49, 11.0], [-4.32, -0.83, 12.13], [-2.88, -1.66, 14.28], [-4.29, -0.82, 16.44], [-4.3, -2.5, 17.56], [-2.89, -1.66, 18.74], [-5.76, 1.67, 7.67], [-4.32, 0.83, 9.87], [-5.76, 0.0, 11.0], [-5.76, 1.67, 12.13], [-4.32, 0.83, 14.28], [-5.75, 1.67, 16.43], [-5.75, -0.0, 17.52], [-4.36, 0.84, 18.68], [-7.2, 4.16, 7.67], [-5.76, 3.33, 9.87], [-7.2, 2.5, 11.0], [-7.2, 4.16, 12.13], [-5.76, 3.33, 14.28], [-7.2, 4.15, 16.43], [-7.2, 2.5, 17.56], [-5.76, 3.33, 18.7], [-2.88, 1.67, 7.67], [-1.44, 0.83, 9.87], [-2.88, 0.0, 11.0], [-2.88, 1.67, 12.13], [-1.44, 0.83, 14.28], [-2.87, 1.64, 16.46], [-2.88, 0.0, 17.66], [-1.44, 0.84, 18.78], [-4.32, 4.16, 7.67], [-2.88, 3.33, 9.87], [-4.32, 2.5, 11.0], [-4.32, 4.16, 12.13], [-2.88, 3.33, 14.28], [-4.32, 4.16, 16.43], [-4.32, 2.5, 17.57], [-2.89, 3.36, 18.63], [-5.76, 6.65, 7.67], [-4.32, 5.82, 9.87], [-5.76, 4.99, 11.0], [-5.76, 6.65, 12.13], [-4.32, 5.82, 14.28], [-5.74, 6.67, 16.45], [-5.76, 4.98, 17.55], [-4.32, 5.78, 18.66], [-7.2, -5.81, 7.67], [-8.64, 3.33, 9.87], [-7.2, -7.48, 11.0], [-7.2, -5.82, 12.13], [-8.64, 3.33, 14.28], [-7.22, -5.85, 16.45], [-0.0, 0.0, 17.66], [-8.61, 3.34, 18.7], [-1.44, 4.16, 7.67], [-7.2, -4.15, 9.87], [-1.44, 2.5, 11.0], [-1.44, 4.16, 12.13], [-7.2, -4.16, 14.28], [-1.45, 4.15, 16.4], [-1.45, 2.48, 17.59], [-7.19, -4.14, 18.57], [-2.88, 6.65, 7.67], [-8.64, -1.66, 9.87], [-2.88, 4.99, 11.0], [-2.88, 6.65, 12.13], [-8.64, -1.66, 14.28], [-2.9, 6.68, 16.44], [-2.88, 5.0, 17.52], [-8.63, -1.68, 18.57], [-1.44, -0.83, 7.67], [-2.88, 8.31, 9.87], [-4.32, 7.49, 11.0], [-1.44, -0.83, 12.13], [-2.88, 8.31, 14.28], [-1.44, -0.82, 16.5], [-4.32, 7.49, 17.64], [-2.87, 8.3, 18.73], [-2.01, 5.84, 30.73], [-1.8, 3.58, 29.28], [-7.15, -2.6, 27.86], [-2.0, 5.82, 25.08], [-1.83, 3.57, 23.8], [-3.89, 4.51, 22.32], [-2.05, 5.84, 21.02], [-6.94, -4.85, 30.73], [-9.62, 2.87, 29.28], [-7.77, 4.17, 27.86], [-6.98, -4.85, 25.07], [-9.61, 2.86, 23.82], [-1.6, 1.29, 22.34], [-6.95, -4.93, 20.97], [-5.3, -1.29, 30.73], [-5.09, -3.55, 29.28], [-3.24, -2.24, 27.86], [-5.31, -1.33, 25.08], [-5.1, -3.58, 23.79], [-7.16, -2.62, 22.32], [-5.28, -1.28, 21.01], [-7.56, 1.92, 30.73], [-7.36, -0.34, 29.28], [-5.5, 0.97, 27.86], [-7.56, 1.89, 25.08], [-7.35, -0.36, 23.79], [-9.45, 0.6, 22.35], [-7.63, 1.87, 20.92], [-5.92, 5.48, 30.73], [-5.71, 3.22, 29.28], [-3.86, 4.53, 27.86], [-5.94, 5.45, 25.09], [-5.73, 3.21, 23.8], [-7.77, 4.14, 22.31], [-5.94, 5.5, 20.89], [-1.39, -0.93, 30.73], [-4.06, 6.79, 29.28], [-9.41, 0.61, 27.86], [-1.39, -0.95, 25.04], [-4.09, 6.75, 23.82], [-3.25, -2.25, 22.34], [-1.42, -0.95, 20.94], [-3.65, 2.27, 30.73], [-3.45, 0.02, 29.28], [-1.6, 1.32, 27.86], [-3.67, 2.26, 25.07], [-3.46, 0.01, 23.82], [-5.51, 0.97, 22.32], [-3.61, 2.24, 20.91]], "largest_force_eV_per_A": 0.03}, "run_times": ["structure search with the learned potential PET-MAD and D3 (153 atoms): 179 s on 16 vCPUs (AMD EPYC).", "r²SCAN+rVV10 relaxation of a slab in our DFT code, 5 runs (49 to 153 atoms): 40 to 309 s each on 16 vCPUs (AMD EPYC).", "r²SCAN+rVV10 single point of a slab in our DFT code, 5 runs (49 to 153 atoms): 26 to 372 s each on 16 vCPUs (AMD EPYC)."]}